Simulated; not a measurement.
{"formula": "ZrO2", "space_group": "P4_2/nmc", "property": "a dopant's or impurity's charge states, levels and formation energy", "of": {"defect": "C on Zr's site"}, "series": ["Guests on Zr's site in ZrO2 (P4_2/nmc)", "C on Zr's site in different crystals"], "results": {"r²SCAN": {"method": {"name": "r²SCAN supercell at one k-point, searched from several starting structures in PBEsol, corrected for its size, and set against HSE06's band edges, with the energies of the states that are stable or nearly so from a larger supercell of 144 atoms", "program": "VASP 6.6.1 for the supercells and the alignment of the band edges, and our DFT code for the host's permittivities, gap in HSE06 and competing phases, with our own scripts for the search, the relaxations and the size correction", "known_error": "As it's run here, against 16 measured levels of s and p elements on a site (12 in Si or Ge), this method was 0.09 eV off on average, or 7% of the gap (34% at worst), where guessing mid-gap is 31% off. That passed our mark. It gave no value for 2 more. The tests of the method as it's run here weren't blind: the calculation, and our rules for which values count, were refined after results on those cases had been seen, though nothing was fitted to them. Formation energies were checked only for 8 interstitial 3d metals in Si, and were 0.43 eV (16%) from measured ones on average, and mostly too low.", "formation_energies": "They are VASP's, all lowered by 0.22 eV, which is our DFT code's difference from it on single points at a charge of 0, each with its own elements. That is because VASP's PAW files here are lighter. At a charge of +4 the shifted energy still lies about 0.12 eV above our DFT code's."}, "values": {"host_band_gap_in_HSE06_eV": 5.71, "stable_charges": [4, 2, 0, -4], "transition_levels": [{"charges": "+4/+2", "above_valence_band_eV": 1.44, "below_conduction_band_eV": 4.27}, {"charges": "+2/0", "above_valence_band_eV": 1.64, "below_conduction_band_eV": 4.07}, {"charges": "0/-4", "above_valence_band_eV": 4.47, "below_conduction_band_eV": 1.24}], "formation_energy_with_fermi_level_at_valence_band_top_eV": {"+4": -3.82, "+3": -1.85, "+2": -0.94, "+1": 1.22, "0": 2.34, "-1": 7.04, "-2": 11.53, "-3": 16.15, "-4": 20.22}, "formation_energy_with_fermi_level_in_mid_gap_eV": 2.34, "growth_for_these_energies": {"favours_the_defect": "most", "chemical_potentials_from_elements_at_0_K_eV": {"C": -1.89, "Zr": -8.96}, "in_equilibrium_with": ["solid CO₂ from the Materials Project"]}, "capture_of_a_carrier": {"charge_before": -4, "captures": "hole", "zero_phonon_line_eV": 4.07, "relaxation_energy_eV": 1.1, "mean_phonon_energy_meV": 67, "huang_rhys_factor": 16.5, "classical_barrier_to_nonradiative_capture_eV": 2.0, "emission_peak_if_radiative_eV": 2.97, "emission_width_at_300_K_eV": 0.69}, "further_charges_may_be_stable": true}, "bader_charges": {"method": "Bader's partition of r²SCAN's density in our DFT code, on VASP's structures and spins, in units of e. They are usually much smaller than formal charges.", "by_the_cell's_charge": {"+4": {"guest": 2.36, "atom_that_it_replaces": 2.7, "nearest_neighbours": [{"element": "O", "count": 3, "mean_charge": -1.29, "in_the_perfect_crystal": -1.35}]}, "+2": {"guest": 2.35, "atom_that_it_replaces": 2.7, "nearest_neighbours": [{"element": "O", "count": 3, "mean_charge": -1.3, "in_the_perfect_crystal": -1.35}]}, "0": {"guest": 2.33, "atom_that_it_replaces": 2.7, "nearest_neighbours": [{"element": "O", "count": 3, "mean_charge": -1.3, "in_the_perfect_crystal": -1.35}]}, "−4": {"guest": 0.16, "atom_that_it_replaces": 2.7, "nearest_neighbours": [{"element": "O", "count": 2, "mean_charge": -1.23, "in_the_perfect_crystal": -1.35}]}}}, "second_code": {"method": "Our DFT code repeated the stable states in r²SCAN as single points on VASP's structures and spins, with its own PAW files and its own energies of the elements. It then searched each for a lower electronic state, with the spin free and the atoms held. The structures, the band edges, any change in a larger supercell and any hydrogen-like estimate are taken from the first calculation, so those aren't checked.", "levels_above_valence_band": {"(+4/+2)": {"VASP_eV": 1.44, "dft_eV": 1.46, "difference_as_percent_of_the_gap": 0.4}, "(+2/0)": {"VASP_eV": 1.64, "dft_eV": 1.68, "difference_as_percent_of_the_gap": 0.6}, "(0/−4)": {"VASP_eV": 4.47, "dft_eV": 4.47, "difference_as_percent_of_the_gap": 0.0}}, "formation_energy_from_the_elements_in_mid_gap": {"VASP_eV": 9.63, "dft_eV": 9.42, "difference_as_percent": -2.2}, "search_by_charge": {"+4": "It found no state more than 0.05 eV lower.", "+2": "It found no state more than 0.05 eV lower.", "0": "It found no state more than 0.05 eV lower.", "−4": "It found no state more than 0.05 eV lower."}}, "g0w0": {"method": "Our DFT code ran G₀W₀ from r²SCAN, without spin–orbit coupling, on the host's own cell, with a k-mesh of 4×4×3, and on the defect's closed shells, with the supercell's 60 sites and one k-point. A closed shell's quasiparticle gives the level with the atoms held, and our own code corrects that for the cell's size, taking its charge as a point. VASP's energy of the relaxation that follows is added where an electron leaves, and subtracted where one arrives. A level that takes several electrons at once is the mean of its steps. These levels weren't converged in the cell's size or checked against measurements, and a d or f level can depend strongly on the functional from which G₀W₀ starts.", "host's_gap_eV": 6.01, "levels": {"(+4/+2)": {"r²SCAN's_level_as_percent_of_HSE06's_gap": 25, "G₀W₀'s_level_above_its_valence_band_eV": 1.42, "as_percent_of_its_gap": 24, "steps": [{"from_charge": 4, "to_charge": 3, "G₀W₀'s_level_with_the_atoms_held_eV": 5.63, "r²SCAN's_relaxation_energy_in_the_first_supercell_eV": 3.18, "change_in_a_larger_supercell_eV": -0.1}, {"from_charge": 2, "to_charge": 3, "G₀W₀'s_level_with_the_atoms_held_eV": 0.06, "change_in_a_larger_supercell_eV": -0.81}]}}}}, "HSE06": {"method": {"name": "HSE06 supercell at one k-point, with the atoms relaxed from where r²SCAN left them after a search in PBEsol, and corrected for its size, with r²SCAN's changes of energy in a larger supercell of 144 atoms", "program": "Our DFT code, after the semilocal runs in VASP 6.6.1, with our own scripts for the search, the relaxations and the size correction", "known_error": "As it's run here, against 18 measured levels of s and p elements on a site (13 in Si or Ge), this method was 0.08 eV off on average, or 9% of the gap (36% at worst), and mostly too high, where guessing mid-gap is 32% off. That passed our mark. The tests of the method as it's run here weren't blind: the calculation, and our rules for which values count, were refined after results on those cases had been seen, though nothing was fitted to them."}, "values": {"host_band_gap_eV": 5.71, "stable_charges": [4, 2, 0, -4], "transition_levels": [{"charges": "+4/+2", "above_valence_band_eV": 1.52, "below_conduction_band_eV": 4.19}, {"charges": "+2/0", "above_valence_band_eV": 1.83, "below_conduction_band_eV": 3.88}, {"charges": "0/-4", "above_valence_band_eV": 4.5, "below_conduction_band_eV": 1.2}], "further_charges_may_be_stable": true}}, "DD-RSH-CAM": {"method": {"name": "DD-RSH-CAM supercell at one k-point, with the atoms relaxed from where r²SCAN left them after a search in PBEsol, and corrected for its size, with r²SCAN's changes of energy in a larger supercell of 144 atoms", "program": "Our DFT code, after the semilocal runs in VASP 6.6.1, with our own scripts for the search, the relaxations and the size correction", "known_error": "As it's run here, against 16 measured levels of s and p elements on a site (13 in Si or Ge), this method was 0.10 eV off on average, or 10% of the gap (42% at worst), and mostly too high, where guessing mid-gap is 31% off. That passed our mark. It gave no value for 2 more. The tests of the method as it's run here weren't blind: the calculation, and our rules for which values count, were refined after results on those cases had been seen, though nothing was fitted to them."}, "values": {"host_band_gap_eV": 6.64, "stable_charges": [4, 2, 0, -4], "transition_levels": [{"charges": "+4/+2", "above_valence_band_eV": 2.11, "below_conduction_band_eV": 4.53}, {"charges": "+2/0", "above_valence_band_eV": 2.49, "below_conduction_band_eV": 4.15}, {"charges": "0/-4", "above_valence_band_eV": 5.15, "below_conduction_band_eV": 1.49}], "further_charges_may_be_stable": true}}}, "formation_energy_from_the_elements_in_mid_gap": {"about": "The guest comes from its element at 0 K, and any atom that it replaces returns to its own, so no compound limits their chemical potentials. The Fermi level is in the middle of HSE06's gap, and each method has its own lowest charge there. The elements have r²SCAN's structures and magnetic orders in each method, but for weak moments and moves worth under 0.05 eV, and any change that r²SCAN found in a larger supercell is added in each. Unless it's noted otherwise, the r²SCAN and rev-vdW-DF2 values are VASP's, shifted by our DFT code's difference from it on single points in r²SCAN. The HSE06 value comes from the same code and supercells as its levels, with no dispersion forces. The rev-vdW-DF2 value comes from single points in VASP on r²SCAN's structures and spins, at each charge within 0.5 eV of the lowest in r²SCAN. HSE06's and rev-vdW-DF2's formation energies haven't been checked against measurements. HSE06's value rests on elemental Zr, and a hybrid is poorly suited to a metal with partly filled d bands. The shift of VASP's values is 0.22 eV downwards.", "r²SCAN": {"program": "VASP, shifted towards our DFT code", "charge": 0, "energy_eV": 9.42}, "HSE06": {"program": "our DFT code", "charge": 0, "energy_eV": 9.03, "by_charge_with_fermi_level_at_valence_band_top_eV": {"+4": 2.35, "+2": 5.38, "0": 9.03, "−4": 27.05}}, "rev-vdW-DF2": {"program": "VASP, shifted towards our DFT code", "charge": 0, "energy_eV": 8.91}, "agreement": {"on_the_sign": "they agree", "spread_eV": 0.51, "spread_as_percent_of_the_mean_size": 6}}, "explaining_quantities": {"about": "These are for the first supercell, and the charges that came out stable, except those whose energy is only an estimate. Each functional relaxes from the last one's structure, and stops once it's predicted to gain under 8 meV more (16 in r²SCAN, after its first step), so distances may be a few hundredths of an Å off its own minimum, or still the last one's. One k-point can split bonds that should be equal, by as much as 6% for a soft centre in a narrow gap, and so a splitting of that size doesn't show a real distortion. A guest's move off its site may be false too. Orbitals are Kohn–Sham ones at the supercell's one k-point, which misses the band edges, and count from that functional's own valence-band top with no correction for the cell's charge, so they aren't transition levels. The nearest atoms needn't all be bonded.", "host_band_edges_on_r²SCAN's_structure_with_the_mean_potentials_aligned": {"r²SCAN": {"valence_band_top_eV": 0.0, "conduction_band_bottom_eV": 4.59}, "HSE06": {"valence_band_top_eV": -0.72, "conduction_band_bottom_eV": 4.99}}, "host_static_permittivity_in_r²SCAN_principal_values": [18.0, 76.2, 76.2], "r²SCAN": {"moments_and_shares": "within VASP's atomic spheres", "nearest_atoms_of_the_replaced_atom_Å": {"O": [2.08, 2.08, 2.08, 2.08, 2.39, 2.39, 2.39, 2.39]}, "by_charge": {"+4": {"nearest_atoms_Å": {"O": [1.28, 1.29, 1.32, 2.23, 2.7, 2.88], "Zr": [2.69, 2.82]}, "guest_off_its_site_Å": 1.3, "largest_move_of_a_host_atom_Å": 1.69, "the_cell's_moment_μB": 0, "highest_filled_orbital": {"eV": 0.79, "percent_on_the_guest": 0}, "lowest_empty_orbital": {"eV": 4.37, "percent_on_the_guest": 0}}, "+2": {"nearest_atoms_Å": {"O": [1.27, 1.29, 1.32, 2.84, 2.99, 3.15], "Zr": [2.91, 2.91]}, "largest_move_of_a_host_atom_Å": 1.23, "the_cell's_moment_μB": 0, "highest_filled_orbital": {"eV": 0.22, "percent_on_the_guest": 0}, "lowest_empty_orbital": {"eV": 4.4, "percent_on_the_guest": 0}}, "0": {"nearest_atoms_Å": {"O": [1.3, 1.3, 1.31, 2.34, 2.95, 3.0, 3.02], "Zr": [3.01]}, "guest_off_its_site_Å": 0.73, "largest_move_of_a_host_atom_Å": 0.72, "the_cell's_moment_μB": 0, "highest_filled_orbital": {"eV": 0.1, "percent_on_the_guest": 0}, "lowest_empty_orbital": {"eV": 4.78, "percent_on_the_guest": 0}}, "-4": {"nearest_atoms_Å": {"O": [1.42, 1.42, 2.56, 2.57, 2.62], "Zr": [2.35, 2.42, 2.44]}, "guest_off_its_site_Å": 2.16, "largest_move_of_a_host_atom_Å": 0.56, "the_cell's_moment_μB": 0, "highest_filled_orbital": {"eV": 2.26, "percent_on_the_guest": 25}, "lowest_empty_orbital": {"eV": 4.63, "percent_on_the_guest": 0}}}}, "HSE06": {"moments_and_shares": "Hirshfeld's and Voronoi's, in our DFT code", "nearest_atoms_of_the_replaced_atom_Å": {"O": [2.07, 2.07, 2.07, 2.07, 2.4, 2.4, 2.4, 2.4]}, "by_charge": {"+4": {"nearest_atoms_Å": {"O": [1.27, 1.3, 2.3, 2.67, 2.93], "Zr": [2.67, 2.81]}, "guest_off_its_site_Å": 1.34, "largest_move_of_a_host_atom_Å": 1.68, "the_cell's_moment_μB": 0, "highest_filled_orbital": {"eV": 0.9, "percent_on_the_guest": 1}, "lowest_empty_orbital": {"eV": 5.84, "percent_on_the_guest": 0}}, "+2": {"nearest_atoms_Å": {"O": [1.27, 1.31, 2.82, 3.01, 3.13], "Zr": [2.9, 2.91]}, "guest_off_its_site_Å": 1.28, "largest_move_of_a_host_atom_Å": 1.24, "the_cell's_moment_μB": 0, "highest_filled_orbital": {"eV": 0.17, "percent_on_the_guest": 0}, "lowest_empty_orbital": {"eV": 5.83, "percent_on_the_guest": 2}}, "0": {"nearest_atoms_Å": {"O": [1.29, 1.29, 1.3, 2.33, 2.99, 3.04, 3.05], "Zr": [3.0]}, "guest_off_its_site_Å": 0.74, "largest_move_of_a_host_atom_Å": 0.72, "the_cell's_moment_μB": 0, "highest_filled_orbital": {"eV": 0.04, "percent_on_the_guest": 0}, "lowest_empty_orbital": {"eV": 5.95, "percent_on_the_guest": 0}}, "-4": {"nearest_atoms_Å": {"O": [1.41, 1.41, 2.56, 2.57, 2.62], "Zr": [2.34, 2.41, 2.42]}, "guest_off_its_site_Å": 2.18, "largest_move_of_a_host_atom_Å": 0.57, "the_cell's_moment_μB": 0, "highest_filled_orbital": {"eV": 2.55, "percent_on_the_guest": 34}, "lowest_empty_orbital": {"eV": 5.76, "percent_on_the_guest": 0}}}}, "DD-RSH-CAM": {"moments_and_shares": "Hirshfeld's and Voronoi's, in our DFT code", "nearest_atoms_of_the_replaced_atom_Å": {"O": [2.06, 2.06, 2.06, 2.06, 2.41, 2.41, 2.41, 2.41]}, "by_charge": {"+4": {"nearest_atoms_Å": {"O": [1.25, 1.3, 2.34, 2.65, 2.98], "Zr": [2.64, 2.79]}, "guest_off_its_site_Å": 1.37, "largest_move_of_a_host_atom_Å": 1.68, "the_cell's_moment_μB": 0, "highest_filled_orbital": {"eV": 0.88, "percent_on_the_guest": 0}, "lowest_empty_orbital": {"eV": 6.8, "percent_on_the_guest": 0}}, "+2": {"nearest_atoms_Å": {"O": [1.25, 1.3, 2.8, 3.04, 3.13], "Zr": [2.89, 2.89]}, "guest_off_its_site_Å": 1.31, "largest_move_of_a_host_atom_Å": 1.24, "the_cell's_moment_μB": 0, "highest_filled_orbital": {"eV": 0.13, "percent_on_the_guest": 0}, "lowest_empty_orbital": {"eV": 6.75, "percent_on_the_guest": 1}}, "0": {"nearest_atoms_Å": {"O": [1.27, 1.28, 1.29, 2.31, 3.06, 3.06, 3.07], "Zr": [2.98]}, "guest_off_its_site_Å": 0.79, "largest_move_of_a_host_atom_Å": 0.74, "the_cell's_moment_μB": 0, "highest_filled_orbital": {"eV": 0.02, "percent_on_the_guest": 0}, "lowest_empty_orbital": {"eV": 6.87, "percent_on_the_guest": 0}}, "-4": {"nearest_atoms_Å": {"O": [1.4, 1.4, 2.57, 2.57, 2.62], "Zr": [2.35, 2.41, 2.41]}, "guest_off_its_site_Å": 2.2, "largest_move_of_a_host_atom_Å": 0.58, "the_cell's_moment_μB": 0, "highest_filled_orbital": {"eV": 2.86, "percent_on_the_guest": 35}, "lowest_empty_orbital": {"eV": 6.67, "percent_on_the_guest": 0}}}}}, "structure": {"host": {"relaxed_in": "r²SCAN", "relaxed_by": "our DFT code", "origin_choice": 2, "cell": {"a": 3.601, "c": 5.227}, "sites": [["Zr", "2a", 0.75, 0.25, 0.75], ["O", "4d", 0.25, 0.25, 0.0532]], "starting_structure": "a calculated one from the Materials Project"}, "defect_in_r²SCAN": {"supercell_vectors_Å": [[3.601, 7.202, -5.227], [3.601, 7.202, 5.227], [7.202, -3.601, -5.227]], "the_16_nearest_atoms_from_the_guest_by_charge_Å": {"+4": [["O", 0.52, -0.3, -1.13], ["O", -0.59, 1.11, 0.28], ["O", 0.36, -0.66, 1.08], ["O", -1.94, -1.09, -0.12], ["Zr", 0.74, 1.38, 2.2], ["O", 2.35, 1.17, 0.63], ["Zr", 2.72, -0.54, -0.53], ["O", -2.59, -0.64, 1.09], ["O", -1.06, 1.6, -2.24], ["O", -2.76, -0.69, -1.22], ["Zr", -1.12, 3.08, -0.59], ["O", 0.65, 3.13, 1.05], ["O", -1.08, 1.08, 3.06], ["O", 2.54, 1.1, -2.03], ["O", 2.49, -2.26, 0.73], ["Zr", 0.85, -2.41, 2.3]], "+2": [["O", -0.87, 0.92, -0.01], ["O", 0.31, -0.67, 1.06], ["O", 0.5, -0.4, -1.15], ["O", -1.11, -2.49, -0.78], ["Zr", -1.21, -0.92, -2.48], ["Zr", 0.61, -2.83, 0.36], ["O", 2.7, 0.94, -0.86], ["O", -2.69, -0.79, 1.43], ["O", -2.86, -0.6, -1.22], ["O", 0.69, 2.89, -1.17], ["Zr", -3.03, 0.96, 0.41], ["O", 0.59, 2.83, 1.68], ["O", 2.65, 0.94, 1.96], ["Zr", -1.18, -1.08, 3.06], ["O", -1.05, -2.74, 1.86], ["O", 2.36, -2.45, -0.73]], "0": [["O", -1.15, -0.35, -0.48], ["O", 1.13, -0.41, -0.5], ["O", 0.04, 0.9, 0.95], ["O", 0.0, 1.78, -1.52], ["O", 0.04, -2.47, 1.61], ["O", -0.04, -2.74, -1.23], ["Zr", 0.01, 3.0, 0.27], ["O", -2.11, -0.58, 2.08], ["O", 2.13, -0.66, 2.07], ["Zr", -1.82, 1.19, -2.27], ["Zr", 1.81, 1.28, -2.24], ["O", 1.66, -0.55, -3.16], ["O", -1.89, 3.03, -0.63], ["O", -1.74, -0.69, -3.14], ["O", 1.92, 3.04, -0.71], ["Zr", 1.7, -2.41, -2.21]], "-4": [["O", 0.02, 1.18, -0.79], ["O", 1.13, -0.1, 0.85], ["Zr", -1.87, 1.41, 0.16], ["Zr", 1.37, -1.99, -0.07], ["Zr", -0.14, -0.39, -2.4], ["O", 1.74, -0.74, -1.73], ["O", -0.7, 1.56, 1.92], ["O", -2.07, -0.39, -1.56], ["O", -0.4, -2.09, 1.55], ["Zr", -0.17, -0.27, 2.65], ["O", -0.42, -2.46, -1.21], ["Zr", -2.0, -1.96, 0.06], ["O", -2.6, -0.35, 1.03], ["O", -0.1, 1.39, -3.44], ["O", -1.78, 3.0, -1.49], ["O", 1.66, -0.41, 3.49]]}}}, "notes": {"on all the methods": ["Charges from +4 to −4 were calculated, in a supercell of 60 atoms whose images lie 9.6 Å apart. There, at one mean-value k-point, away from Γ, VASP relaxed 172 defect structures with PBEsol, and then, with r²SCAN, the best at each charge that the defect held. A relaxation stops, often at its first step in the second functional, once it is predicted to gain under 4 meV more in the first or 8 meV in the second (16 after its first step), and that gain is counted. One that runs out of steps may have up to 50 meV left. The size correction (after Kumagai and Oba) uses a static permittivity of 18 to 76 by axis. Of the structures in PBEsol, 96 began from random distortions, at charges of +4, +3, +2, 0, −1, −2, −3 and −4, and 18 of these came to no usable end. Where PBEsol left other forms near the best there, the lowest few were relaxed in r²SCAN too. Last, 19 in PBEsol began from the best structure of a nearby charge. That stage, with its finds carried to nearby charges, lowered the first supercell's own state by 0.79 eV at +1, 0.11 eV at 0, 0.16 eV at −2, 0.73 eV at −3 and 1.29 eV at −4. Since the first supercell's size can decide between close structures, six more of them, at charges of +4, +3, +2, 0 and −4, were relaxed in r²SCAN in a larger one too. So was one that came of relaxing a winner's structure at a nearby charge in the first supercell, at a charge of +1. For the charge +2 such a structure lies 0.60 eV (10% of HSE06's gap) below the earlier choice there, and 0.12 eV above it in the first supercell. It takes that one's place in both cells. A structure that was replaced didn't go on to the hybrids, in which it could be the lower.", "At a charge of −2, −3 and −4 at least one starting structure didn't settle, or moved atoms too far out for this cell, and is left out.", "The search didn't go past a charge of +4, at which two O are bonded to each other. Such a state can often take a further hole, so a higher charge may be stable.", "At a charge of −4 it has moved so far that it is really an interstitial beside a vacancy.", "An electron that might trap itself beside it wasn't sought.", "This C has no valence electron left to give once the defect's charge is 0, so at +2 and +4 the further holes are on the host's atoms.", "Only the nearest neighbours are listed, so longer bonds may be left out.", "Every value leaves out spin–orbit coupling, which in r²SCAN hardly changes the host's gap.", "The host was relaxed with its symmetry kept. On a coarser k-mesh that both codes took, VASP's gap with the supercell's PAW files differs from our DFT code's in HSE06 by +0.002 eV (+0.0%), and in DD-RSH-CAM by +0.007 eV (+0.1%).", "DD-RSH-CAM's share of exact exchange comes from the electronic permittivity in r²SCAN, and wasn't made self-consistent. Fitted to the screening in the random-phase approximation on r²SCAN's bands, its inverse range is 1.49 Å⁻¹.", "The search can still miss a lower structure. In 91 settled defects of a random sample, twelve further random starting structures at each charge that they held lowered the least energy at some Fermi level by over 0.1 eV in 11, in r²SCAN's first supercell. The median of those falls was 0.4 eV (17% of the gap), and the largest 1.9 eV. Counting unstable charges too, 27 of 424 states fell by over 0.1 eV. This record's values include no such further random structures.", "At a charge of 0 and −2, the stage with random starts replaced the search's earlier state, for a gain of under 0.5 eV. That earlier state may not have gone on to any larger supercell or hybrid, where it could be the lower. ", "To scale any error here, 0.1 eV is 1.8% of this crystal's gap in HSE06. The tests and other runs of ours that the methods' notes cite mostly used earlier builds of the programs."], "on r²SCAN": ["Aligned by the mean electrostatic potential, HSE06's valence-band top lies 0.72 eV below r²SCAN's, and its conduction-band bottom 0.40 eV above r²SCAN's, whose gap is 4.59 eV with the supercell's settings. Unless it is said below, a deep level stays put while those edges move, so its depth changes by that edge's shift.", "With r²SCAN, VASP also relaxed the states that are stable or nearly so in a larger supercell, of 144 atoms whose images lie 12.7 Å apart, and corrected them likewise. That changed their energies by +0.76 eV at +4, +0.66 eV at +3, −0.15 eV at +2, +0.32 eV at +1, +0.17 eV at 0, −0.05 eV at −1, +0.32 eV at −2, +0.34 eV at −3 and +0.55 eV at −4. The results include those changes, while the structures are the first cell's. Any other charge takes the change of the nearest one that was repeated, or of that one's earlier structure where the larger cell chose another. Counting from the valence-band top, and with the structures that the larger cell chose, the first cell alone gave (+4/0) at 1.69 eV; (0/−4) at 4.37 eV. A still larger cell might move (+4/+2), (+2/0) and the formation energy by up to as much again, either way.", "The level (+4/+2) takes more than one electron at once (negative U), and there the charge +3 lies 0.53 eV higher. The level (+2/0) takes more than one electron at once (negative U), and there the charge +1 lies 0.52 eV higher. The level (0/−4) takes more than one electron at once (negative U), and there the charge −1 lies 0.23 eV higher, −2 lies 0.25 eV higher and −3 lies 0.40 eV higher.", "At a charge of 0, it has 4 O at 1.30 to 2.34 Å, where Zr had 8 O at 2.07 to 2.40 Å (of which 4 O are now 2.95 to 3.05 Å away), and lies 0.7 Å off the site, and 4 O atoms have moved 0.6 to 0.7 Å off their sites. At a charge of +2, it has 3 O at 1.27 to 1.32 Å, where Zr had 8 O at 2.07 to 2.40 Å (of which 5 O are now 2.99 to 3.51 Å away), and lies 1.3 Å off the site, and one O atom has moved 1.2 Å away from the defect's site, and two O have formed a bond of 1.46 Å. At a charge of +4, it has 4 O at 1.28 to 2.23 Å, where Zr had 8 O at 2.07 to 2.40 Å (of which 4 O are now 2.88 to 3.48 Å away), and lies 1.3 Å off the site, and one O atom has moved 1.7 Å off its site, and two O have formed a bond of 1.43 Å. At a charge of −4, it has 4 O at 1.42 to 2.57 Å, where Zr had 8 O at 2.07 to 2.40 Å (of which 4 O are now 4.05 to 4.22 Å away), and lies 2.2 Å off the site.", "At a charge of −2 it or the atoms near it can rearrange, but the best such structure that was found misses being stable by 0.25 eV where it comes nearest: it has 3 O at 1.29 to 2.26 Å, where Zr had 8 O at 2.07 to 2.40 Å (of which 5 O are now 2.75 to 3.91 Å away), and lies 1.8 Å off the site.", "At a charge of −4 the defect can capture a hole from the valence-band top, which frees 4.07 eV. The atoms then move, by 4.1 amu^½ Å in mass-weighted distance, and give 1.10 eV to phonons, so the emission peaks at 2.97 eV. That relaxation includes its change of +0.07 eV from the first supercell to the larger one in r²SCAN, since that cell changed the two charges' energies unequally. Of the first supercell's 1.03 eV, 0.23 eV is the correction for the cell's size, mostly for the ions' polarisation beyond it. The motion and its forces are only those within the cell. By the forces that set off that motion, the phonons' mean energy is 67 meV, and so the Huang–Rhys factor is 17. That makes the band 0.64 eV wide at half its height in the cold, and 0.69 eV at 300 K. The two states' parabolas cross 2.0 eV up, which is the classical barrier to capture without light. Any error in HSE06's gap passes into these energies. This capture is at the level (−3/−4), 4.07 eV above the valence-band top and 1.64 eV below the conduction-band bottom. That isn't among the levels above, since the state at a charge of −3 misses being stable by 0.40 eV where it comes nearest. In that state, with one unpaired electron and 38% of the atoms' spin on one C, it has 4 O at 1.36 to 2.58 Å, where Zr had 8 O at 2.07 to 2.40 Å (of which 4 O are now 3.84 to 4.10 Å away), and lies 2.0 Å off the site. Stiff modes rule the phonons' mean energy, so the Huang–Rhys factor is a lower bound. The hole is taken from its band's edge, though by this method it first traps itself in this crystal, by 0.48 eV, which would lower the zero-phonon line by as much. In our tests of an earlier version of this method in GaN, emission peaks were 0.15 to 0.9 eV too low, or 4 to 26% of its gap.", "O₂ is taken as no richer than at 1000 K and 1 bar, and all else is at 0 K. With the Fermi level less than 0.95 eV above the valence-band top, or less than 0.65 eV below the conduction-band bottom, its energy is below zero, so it would form until it had pushed the Fermi level back.", "The size correction reaches 1.6 eV in the first supercell, so the energy at a charge of −4 is less sure. HSE06 often makes so wide a gap too narrow, by a few tenths of an eV or, in the widest, by over 2 eV, so levels may lie further from one edge or both than is given, and one just inside the true gap may be missed. The edges' error also passes into the formation energies of charged states, and of those with a shallow or localised carrier.", "At a charge of +4 or +2, some of the holes are in a bond between the host's own O atoms. In r²SCAN the lowest such bond that we found in the perfect crystal, calculated likewise, has its own level (+2/0) 1.22 eV above the valence-band top. To move two of the defect's holes into one far away would cost 0.45 eV at +4 and 0.85 eV at +2. The perfect crystal wasn't tried with several such bonds, which may attract each other, so a level at which a second one forms may still be the host's.", "The chemical potentials rest on energies at 0 K in r²SCAN, by our DFT code, of the elements, the host and any competing phases, each relaxed within its symmetry and searched for lower magnetic states in small cells. Those phases were picked from lists of known and predicted crystals by earlier calculations and learned potentials' estimates, so one may have been missed. Unmeasured cells that seem to be only the host with a little of the guest weren't counted.", "The formation energy depends only on the difference between the two chemical potentials, and other pairs may give the same.", "The potentials depend on a compound that is made of molecules, and is counted as a solid at 0 K. If it's a gas in a real growth, the defect's cost could differ by an eV or more.", "Between the charges +4 and +2 this C's Bader charge changes by only 0.01 e, so the carriers that make that difference probably lie mostly on the host's atoms.", "Between the charges +2 and 0 this C's Bader charge changes by only 0.02 e, so the carriers that make that difference probably lie mostly on the host's atoms."], "on HSE06": ["Our DFT code then relaxed the perfect cell and ten of the defect's structures in HSE06, on the same lattice. The perfect cell's atoms moved by up to 0.02 Å, which gained 0.02 eV, and the defect's structures were given the same moves beforehand. The valence-band top and the gap of 5.71 eV are HSE06's by our DFT code for the crystal's own cell, whose atoms were relaxed likewise, but on a k-mesh and with its symmetry kept. That hardly changed the gap.", "At each structure's end our DFT code searched for a lower electronic state, with the net spin free. The atoms were held in that search, so it can miss a state that is lower only once they have moved. For the states that count it found none more than 0.03 eV lower.", "With r²SCAN, VASP also relaxed the states that are stable or nearly so in a larger supercell, of 144 atoms whose images lie 12.7 Å apart, and corrected them likewise. That changed their energies by +0.76 eV at +4, +0.66 eV at +3, −0.15 eV at +2, +0.32 eV at +1, +0.17 eV at 0, −0.05 eV at −1, +0.32 eV at −2, +0.34 eV at −3 and +0.55 eV at −4. HSE06 wasn't run in that cell, and its energies at those charges are given the same changes. A still larger cell might move a level by up to as much again, either way. Any other charge takes the change of the nearest one that was repeated, or of that one's earlier structure where the larger cell chose another.", "As the Fermi level rises through the gap, the defect's charge goes from +4 to +2, then 0, then −4. (+4/+2) lies 1.52 eV above the valence-band top and 4.19 eV below the conduction-band bottom. It takes more than one electron at once (negative U), and there the charge +3 lies 0.57 eV higher. (+2/0) lies 1.83 eV above the valence-band top and 3.88 eV below the conduction-band bottom. It takes more than one electron at once (negative U), and there the charge +1 lies 0.72 eV higher. (0/−4) lies 4.50 eV above the valence-band top and 1.20 eV below the conduction-band bottom. It takes more than one electron at once (negative U), and there the charge −1 lies 0.33 eV higher, −2 lies 0.25 eV higher and −3 lies 0.50 eV higher.", "Counting from the valence-band top, the study from r²SCAN's energies, in the same gap, has (+4/+2) at 1.44 eV; (+2/0) at 1.64 eV; (0/−4) at 4.47 eV.", "At a charge of 0, it has 4 O at 1.29 to 2.33 Å, where Zr had 8 O at 2.07 to 2.41 Å (of which 4 O are now 2.99 to 3.07 Å away), and lies 0.7 Å off the site, and 4 O atoms have moved 0.6 to 0.7 Å off their sites. At a charge of −4, it has 4 O at 1.41 to 2.57 Å, where Zr had 8 O at 2.07 to 2.41 Å (of which 4 O are now 4.09 to 4.25 Å away), and lies 2.2 Å off the site.", "At a charge of −2 it can rearrange, but the best such structure that was found misses being stable by 0.25 eV where it comes nearest: it has 3 O at 1.27 to 2.27 Å, where Zr had 8 O at 2.07 to 2.41 Å (of which 5 O are now 2.75 to 3.94 Å away), and lies 1.8 Å off the site.", "The defect's own relaxation in HSE06 gained 0.10 eV at +4, 0.10 eV at +3, 0.07 eV at +2, 0.04 eV at +1, 0.03 eV at 0, 0.10 eV at −1, 0.03 eV at −2, 0.04 eV at −3 and 0.04 eV at −4.", "The following capture's numbers are only for information, and aren't settled, since one of its two states isn't counted as stable. At a charge of −4 the defect can capture a hole from the valence-band top, which frees 4.01 eV. The atoms then move, by 4.1 amu^½ Å in mass-weighted distance, and give 1.13 eV to phonons, so the emission peaks at 2.87 eV. That relaxation includes its change of +0.07 eV from the first supercell to the larger one in r²SCAN, since that cell changed the two charges' energies unequally. Of the first supercell's 1.06 eV, 0.23 eV is the correction for the cell's size, mostly for the ions' polarisation beyond it. The motion and its forces are only those within the cell. By the forces that set off that motion, the phonons' mean energy is 73 meV, and so the Huang–Rhys factor is 16. That makes the band 0.68 eV wide at half its height in the cold, and 0.72 eV at 300 K. The two states' parabolas cross 1.8 eV up, which is the classical barrier to capture without light. Any error in HSE06's gap passes into these energies. This capture is at the level (−3/−4), 4.01 eV above the valence-band top and 1.70 eV below the conduction-band bottom. That isn't among the levels above, since the state at a charge of −3 misses being stable by 0.50 eV where it comes nearest. In that state, with one unpaired electron and 34% of the atoms' spin on one C, it has 4 O at 1.35 to 2.58 Å, where Zr had 8 O at 2.07 to 2.41 Å (of which 4 O are now 3.89 to 4.13 Å away), and lies 2.0 Å off the site.", "HSE06 often makes so wide a gap too narrow, by a few tenths of an eV or, in the widest, by over 2 eV, so levels may lie further from one edge or both than is given, and one just inside the true gap may be missed.", "At a charge of +4 or +2, some of the holes are in a bond between the host's own O atoms. In HSE06 the lowest such bond that we found in the perfect crystal, calculated likewise, has its own level (+2/0) 1.36 eV above the valence-band top. To move two of the defect's holes into one far away would cost 0.32 eV at +4 and 0.94 eV at +2. The perfect crystal wasn't tried with several such bonds, which may attract each other, so a level at which a second one forms may still be the host's."], "on DD-RSH-CAM": ["Our DFT code then relaxed the perfect cell and ten of the defect's structures in DD-RSH-CAM, on the same lattice. The perfect cell's atoms moved by up to 0.03 Å, which gained 0.08 eV, and the defect's structures were given the same moves beforehand. The valence-band top and the gap of 6.64 eV are DD-RSH-CAM's by our DFT code for the crystal's own cell, whose atoms were relaxed likewise, but on a k-mesh and with its symmetry kept. That widened the gap by 0.03 eV. DD-RSH-CAM's share of exact exchange falls from 100% at short range to 20% at long range, which is the inverse of the crystal's electronic permittivity, and is half way between at 0.3 Å. Where a band edge is made of d levels whose shell isn't full, DD-RSH-CAM's gap can be far too wide: by 1 to 3 eV in the monoxides from MnO to NiO (Liu et al., 2020, J. Phys.: Condens. Matter 32, 015502). In our tests it is 0.7 eV too wide in TiO₂, whose shell is empty, and in LiCoO₂, whose cobalt has no moment, it is 6.5 eV where HSE06 gives 4.2.", "At each structure's end our DFT code searched for a lower electronic state, with the net spin free. The atoms were held in that search, so it can miss a state that is lower only once they have moved. For the states that count it found none more than 0.03 eV lower.", "With r²SCAN, VASP also relaxed the states that are stable or nearly so in a larger supercell, of 144 atoms whose images lie 12.7 Å apart, and corrected them likewise. That changed their energies by +0.76 eV at +4, +0.66 eV at +3, −0.15 eV at +2, +0.32 eV at +1, +0.17 eV at 0, −0.05 eV at −1, +0.32 eV at −2, +0.34 eV at −3 and +0.55 eV at −4. DD-RSH-CAM wasn't run in that cell, and its energies at those charges are given the same changes. A still larger cell might move a level by up to as much again, either way. Any other charge takes the change of the nearest one that was repeated, or of that one's earlier structure where the larger cell chose another.", "As the Fermi level rises through the gap, the defect's charge goes from +4 to +2, then 0, then −4. (+4/+2) lies 2.11 eV above the valence-band top and 4.53 eV below the conduction-band bottom. It takes more than one electron at once (negative U), and there the charge +3 lies 0.45 eV higher. (+2/0) lies 2.49 eV above the valence-band top and 4.15 eV below the conduction-band bottom. It takes more than one electron at once (negative U), and there the charge +1 lies 0.56 eV higher. (0/−4) lies 5.15 eV above the valence-band top and 1.49 eV below the conduction-band bottom. It takes more than one electron at once (negative U), and there the charge −1 lies 0.29 eV higher, −2 lies 0.18 eV higher and −3 lies 0.44 eV higher.", "Counting from the valence-band top, the study from r²SCAN's energies, in HSE06's gap of 5.7 eV, has (+4/+2) at 1.44 eV; (+2/0) at 1.64 eV; (0/−4) at 4.47 eV. That puts (+4/+2) 4.27 eV, (+2/0) 4.07 eV and (0/−4) 1.24 eV below HSE06's conduction-band bottom.", "At a charge of 0, it has 4 O at 1.27 to 2.31 Å, where Zr had 8 O at 2.06 to 2.42 Å (of which 4 O are now 3.06 to 3.10 Å away), and lies 0.8 Å off the site, and 4 O atoms have moved 0.6 to 0.7 Å off their sites. At a charge of +2, it has 3 O at 1.25 to 1.30 Å, where Zr had 8 O at 2.06 to 2.42 Å (of which 5 O are now 3.04 to 3.57 Å away), and lies 1.3 Å off the site, and one O atom has moved 1.2 Å away from the defect's site, and two O have formed a bond of 1.42 Å. At a charge of +4, it has 3 O at 1.25 to 1.30 Å, where Zr had 8 O at 2.06 to 2.42 Å (of which 5 O are now 2.34 to 3.58 Å away), and lies 1.4 Å off the site, and one O atom has moved 1.7 Å off its site, and two O have formed a bond of 1.38 Å. At a charge of −4, it has 4 O at 1.40 to 2.57 Å, where Zr had 8 O at 2.06 to 2.42 Å (of which 4 O are now 4.13 to 4.27 Å away), and lies 2.2 Å off the site.", "The defect's own relaxation in DD-RSH-CAM gained 0.27 eV at +4, 0.26 eV at +3, 0.19 eV at +2, 0.10 eV at +1, 0.11 eV at 0, 0.20 eV at −1, 0.12 eV at −2, 0.16 eV at −3 and 0.13 eV at −4.", "The following capture's numbers are only for information, and aren't settled, since one of its two states isn't counted as stable. At a charge of +4 the defect can capture an electron from the conduction-band bottom, which frees 4.08 eV. Its luminescence isn't settled, since a carrier has a wide orbital, which in so small a cell gains too much by exchange with itself, so these numbers are only for information. The atoms then move, by 5.5 amu^½ Å in mass-weighted distance, and give 3.71 eV to phonons, so the emission peaks at 0.37 eV. Of that relaxation, 0.20 eV is the correction for the cell's size, mostly for the ions' polarisation beyond it. The motion and its forces are only those within the cell. By the forces that set off that motion, the phonons' mean energy is 17 meV, and so the Huang–Rhys factor is 214. That makes the band 0.60 eV wide at half its height in the cold, and 1.05 eV at 300 K. The two states' parabolas cross 0.01 eV up, which is the classical barrier to capture without light. Any error in DD-RSH-CAM's gap passes into these energies. This capture is at the level (+4/+3), 2.56 eV above the valence-band top and 4.08 eV below the conduction-band bottom. That isn't among the levels above, since the state at a charge of +3 misses being stable by 0.45 eV where it comes nearest.", "At a charge of +4 or +2, some of the holes are in a bond between the host's own O atoms. In DD-RSH-CAM the lowest such bond that we found in the perfect crystal, calculated likewise, has its own level (+2/0) 1.98 eV above the valence-band top. To move two of the defect's holes into one far away would cost 0.26 eV at +4 and 1.02 eV at +2. The perfect crystal wasn't tried with several such bonds, which may attract each other, so a level at which a second one forms may still be the host's."]}, "run_times": ["HSE06 single point, with a search for lower states, in our DFT code, 2 runs (60 atoms): 186 to 512 s each on 8 vCPUs (AMD EPYC, Intel Xeon).", "HSE06 relaxation, with a search for lower states, in our DFT code, 11 runs (60 atoms): 112 to 1,742 s each on 8 vCPUs (AMD EPYC, Intel Xeon).", "HSE06 band edges of the host in our DFT code (6 atoms): 7 s on 16 vCPUs (AMD EPYC).", "HSE06 relaxation of the host's own cell in our DFT code (6 atoms): 18 s on 8 vCPUs (AMD EPYC).", "HSE06 band edges of the host in our DFT code (6 atoms): 16 s on 8 vCPUs (AMD EPYC).", "DD-RSH-CAM single point, with a search for lower states, in our DFT code, 2 runs (60 atoms): 276 to 1,458 s each on 8 vCPUs (AMD EPYC, Intel Xeon).", "DD-RSH-CAM relaxation, with a search for lower states, in our DFT code, 11 runs (60 atoms): 160 to 3,162 s each on 8 vCPUs (AMD EPYC, Intel Xeon).", "DD-RSH-CAM band edges of the host in our DFT code (6 atoms): 8 s on 16 vCPUs (AMD EPYC).", "DD-RSH-CAM relaxation of the host's own cell in our DFT code (6 atoms): 31 s on 8 vCPUs (Intel Xeon).", "DD-RSH-CAM band edges of the host in our DFT code (6 atoms): 13 s on 8 vCPUs (AMD EPYC).", "HSE06 single point of a reference in our DFT code, 2 runs (2 to 4 atoms): 24 to 41 s each on 8 vCPUs (AMD EPYC).", "r²SCAN single point, with a search for lower states, in our DFT code, 5 runs (60 atoms): 40 to 118 s each on 8 vCPUs (Intel Xeon).", "r²SCAN single point of a reference in our DFT code, 2 runs (2 to 4 atoms): 4 to 8 s each on 8 vCPUs (AMD EPYC).", "G₀W₀ of the host in our DFT code (6 atoms): 6 s on 16 vCPUs (AMD EPYC).", "G₀W₀ of a doped supercell in our DFT code, 2 runs (60 atoms): 41 to 69 s each on 16 vCPUs (Intel Xeon)."]}